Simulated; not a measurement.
{"film": "amorphous In–Ga–Zn oxide (In:Ga:Zn = 5:1:3)", "defect": "one added H", "method": "Plane-wave PAW DFT in VASP 6.6.1, with the potentials In_d, Ga_d_GW, Zn, O and H, at 450 eV, in a periodic amorphous cell of about 72 metal atoms, made self-consistent at the one k-point (¼, ¼, ¼). Each run begins with a rough one in PBEsol, which in a charged cell gives a BRMIX warning, as it starts from neutral atoms. Every run is a single point at a structure that r²SCAN relaxed in our DFT code, in a cell that a learned potential had quenched. A defect's structure is a minimum from a search about one site. It needn't be the lowest there, nor its charge the stable one. The cell has one defect for about 100 O, and a uniform background cancels any charge. Its O are matched to the perfect film's by the least movement, which also names any vacant site, and a distance from the defect is from the nearest of that site and its H. r²SCAN and LAK are meta-GGAs, and HSE06 is a screened hybrid. A shift is a core electron's binding energy, as XPS sees it, less its element's mean in the perfect cell. An initial-state shift has no hole, and is that of the depth of r²SCAN's 1s level, for the metals too. A shift with the hole comes from the cost in total energy of taking an electron from one atom's O 1s, In 3d, Ga 2p or Zn 2p shell and out of the cell, while the valence electrons relax, without spin, and the atoms and the other core electrons are held. That cost less the 1s level's depth is set against its mean over eight O, or two atoms of that metal, drawn at random from the perfect cell, and the difference is added to the initial-state shift. A defect's cell is aligned with the perfect one on the levels of the half of the atoms that lie furthest from the defect. The atoms described are any hydroxyl's O, the nearest metal to any H on metal and, where electrons are trapped, the nearby metal or pair of metals whose spheres gain most s electrons in r²SCAN. Beside an H, those must also match the metals that hold the electrons in our DFT code. If that leaves no O or no metal, the most changed one is added, which is that within 4 Å whose 1s level the defect moves most, up or down. In, Ga and Zn count as bonded to O within 2.65, 2.35 and 2.5 Å, and to H within 2.45, 2.2 and 2.25, and H to O within 1.3.", "film's_making": "The film is modelled by 6 cubic, periodic and stoichiometric cells of 168 atoms, with no surface and no hydrogen of their own. A learned potential cooled each from a melt, at 10 K/ps from 1,900 to 700 K, at no pressure. 2 more of this film's cells were dropped for beginning to crystallise. r²SCAN relaxed the cells to zero pressure, though a cube keeps a shear stress of about 1 GPa, and aged them: it put a vacancy (neutral, and +2) or a proton at each O, or a hydride beside each metal atom, relaxed, undid that and relaxed again, and kept any form that was over 0.04 eV lower with no O–O or metal–metal bond. A wider search can still find lower ones. A sputtered or ALD film isn't made so, and its structure may differ.", "known_errors": "An initial-state shift can have the wrong sign beside a defect: in our first 450 or so defects, r²SCAN's hole added 0.4 to 1.0 eV at a hydroxyl, and took 0.3 to 1.0 eV from a metal with trapped electrons, 0.2 ± 0.1 from a hydride's metal and 0.1 ± 0.2 from an O beside a vacancy. Beside a charged defect that was alone, with no free carriers, the shifts would be roughly 0.2 eV higher for each positive charge and lower for each negative one, which can be 100% of them, and that isn't added. The few drawn atoms leave the zero of the shifts with a hole unsure by about 0.04 eV, or 8% of a shift of 0.5 eV. In five defects' cells, a cutoff of 600 eV or four k-points moved r²SCAN's shifts by at most 0.01 eV, or 2% of their mean size. Between gases, such shifts were within about 5% of those of PySCF with all electrons, though each metal had only two or three gases. No larger cell was tried, and no second code has repeated a film.", "lab_check": "Against hydroxyls' measured O 1s shifts in eight crystalline hydroxides and oxyhydroxides, r²SCAN's were 14% (0.16 eV) off on average, mostly too small, which passes our bar of 25%. LAK's and HSE06's were 12% off. In amorphous InGaZnO₄, ZnGa₂O₄ and ZnAl₂O₄, seven separations of O 1s from a metal's line, less the same in that metal's own oxide, were 92% (0.23 eV) off in r²SCAN, which misses that bar, though the sources themselves scatter by 0.1 to 0.3 eV. The shifts of metal–metal bonds in GaSe and InSe had the right sign and were 33% too small, but are too few for a test. No shift at a vacancy or a hydride was checked.", "series": "XPS shifts: added H atoms in amorphous In–Ga–Zn oxide (In:Ga:Zn = 5:1:3)", "cell": {"name": "cell 3, site 164", "atoms_with_no_defect": "In40 Ga8 Zn24 O96", "side_Å": 12.96, "film's_density_g/cm³": 6.31}, "charge": "−1", "hydrogen_is": "H on metal", "atoms_within_4_Å_of_the_defect_or_described_below,_by_their_numbers_in_this_cell,_xyz_in_Å": "H 168: 0.00 0.00 0.00; In 5: -0.69 -0.75 -1.44; Ga 42: 1.74 1.00 0.39; O 90: 1.45 1.49 -1.37; O 91: 2.20 -0.77 1.02; O 160: -0.37 -0.67 2.47; Ga 44: -0.72 1.11 2.29; O 98: 0.84 1.92 1.69; O 137: -1.95 1.67 1.05; Zn 64: 1.95 -1.90 -0.65; O 120: -1.36 -2.45 -0.10; O 146: 1.05 -1.49 -2.37; O 72: -2.88 -0.05 -0.84; O 164: -1.10 0.83 -2.88; In 21: -2.36 1.96 -1.48; In 0: -1.14 -2.55 2.03; Zn 59: -3.50 0.51 0.90; In 39: 2.24 0.30 -2.88; In 34: 1.64 -0.99 3.20; O 78: 3.53 1.43 0.54; O 136: 3.48 -0.82 -1.47; O 148: 1.53 -3.60 0.11; O 132: -1.85 -1.89 -2.88", "about_this_form": ["This form came from a search for H on metal, which usually isn't the lowest at this charge: in r²SCAN a hydroxyl beside a metal–metal bond is often lower."], "atoms": [{"line": "O 1s of atom 90", "is": "the most changed O within 4 Å", "neighbours_(and_how_many_O_each_metal_has)": "Ga at 1.86 Å (4 O), In at 2.08 Å (5 O), In at 2.15 Å (6 O)", "from_the_defect_Å": 2.49, "in_the_perfect_film": "Ga at 1.83 Å (4 O), In at 2.20 Å (6 O), In at 2.24 Å (6 O)", "moved_from_there_Å": 0.95, "initial-state_shift_in_r²SCAN_eV": -0.5, "of_which_the_change_from_the_perfect_film_eV": -0.45, "shift_with_the_hole_eV": {"r²SCAN": -0.39, "LAK": -0.38, "HSE06": -0.4}}, {"line": "In 3d of atom 5", "is": "the nearest metal to an H on metal", "neighbours": "O at 2.11, 2.18, 2.18, 2.27 and 2.38 Å; H at 1.76 Å; nearest metal Zn at 2.98 Å", "from_the_defect_Å": 1.76, "in_the_perfect_film": "O at 2.09, 2.16, 2.20, 2.22, 2.22 and 2.23 Å; nearest metal In at 2.99 Å", "moved_from_there_Å": 0.08, "initial-state_shift_in_r²SCAN_eV": -0.15, "of_which_the_change_from_the_perfect_film_eV": -0.08, "shift_with_the_hole_eV": {"r²SCAN": -0.32, "LAK": -0.32, "HSE06": -0.36}}], "other_atoms_within_4_Å": {"columns": "the atom (and its neighbours), its distance from the defect in Å, its initial-state shift in r²SCAN, and the change in that from the perfect film, in eV", "rows": ["Ga 42 (4 O and 1 H, was 4 O) 2.04 -0.27 0.01", "O 91 (In2GaZn) 2.54 -0.13 -0.11", "O 160 (In2Ga) 2.58 -0.23 -0.11", "Ga 44 (4 O) 2.64 -0.41 0.02", "O 98 (Ga2Zn) 2.69 -0.23 -0.12", "O 137 (InGaZn2, was GaZn2) 2.77 -0.23 0.06", "Zn 64 (4 O) 2.80 0.22 -0.08", "O 120 (In4) 2.81 0.07 -0.17", "O 146 (In2Zn2) 2.99 -0.10 0.09", "O 72 (In4Zn, was In3Zn) 3.00 -0.18 -0.10", "O 164 (In3Ga) 3.19 -0.15 0.16", "In 21 (6 O, was 5 O) 3.40 0.16 0.00", "In 0 (5 O) 3.45 0.14 -0.02", "Zn 59 (4 O) 3.65 -0.12 -0.01", "In 39 (5 O, was 6 O) 3.66 -0.11 -0.17", "In 34 (6 O) 3.72 -0.19 0.03", "O 78 (In2Ga) 3.85 -0.72 -0.36", "O 136 (In3Zn) 3.86 -0.13 -0.04", "O 148 (In2Zn) 3.91 -0.13 -0.07", "O 132 (In3Zn) 3.91 0.02 0.18"]}, "initial-state_shifts_in_r²SCAN_of_the_cell's_96_O": {"mean_change_from_the_perfect_film_of_the_13_within_4_Å_eV": -0.08, "greatest_eV": {"here": 0.78, "at_the_same_sites_in_the_perfect_film": 0.8}, "number_over_+0.8_eV": {"here": 0, "at_the_same_sites_in_the_perfect_film": 0}}, "rough_addition_to_the_shifts_beside_the_defect_if_it_were_alone,_with_no_background_or_free_carriers,_as_a_point_charge_in_the_film's_calculated_static_permittivity_eV": -0.18, "mean_seconds_for_one_hole_on_16_vCPUs,_with_the_last_two_starting_from_r²SCAN's_orbitals": {"the start in PBEsol": 271, "r²SCAN": 484, "LAK": 544, "HSE06": 2622}, "run_times": ["r²SCAN ground state, with core levels and field gradients, in VASP, 2 runs (168 to 169 atoms): 543 to 600 s each on 16 vCPUs (Intel Xeon).", "single points with a core hole in r²SCAN, then LAK, then HSE06, in VASP, 2 runs (169 atoms): 3,557 to 4,287 s each on 16 vCPUs (AMD EPYC, Intel Xeon).", "LAK ground state, with core levels and field gradients, in VASP (169 atoms): 1,213 s on 16 vCPUs (Intel Xeon).", "HSE06 ground state, with core levels and field gradients, in VASP (169 atoms): 3,540 s on 16 vCPUs (AMD EPYC)."]}